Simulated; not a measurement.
{"formula": "NbMnFeGe", "space_group": "F-43m", "property": "optical response and colour of a metal", "method": {"name": "r²SCAN", "program": "dft", "known_error": "In our tests on 21 metals, its reflectance near 633 nm missed the measured one by 4 percentage points in the median, but by 19 to 28 in copper, TiN and AuAl₂, and in an earlier test by 38 in VN."}, "notes": ["The spectrum is that of independent particles, without local fields or spin–orbit coupling. The free electrons' damping isn't calculated, but taken as 0.1 eV. The transitions between bands are smeared by 0.1 eV, and their lifetimes, which would smooth peaks and dips, are left out.", "A reflectance is a flat surface's at normal incidence, and the colour is that of its mirror reflection in daylight. They and ε are means over polarisations. The film is free-standing and has that mean ε, and the sunlight is AM1.5G. The sphere is far smaller than the wavelength, and a value for a range is a mean over photon energy. The dip is the lowest clear local minimum from 390 to 750 nm, and its place is only rough.", "These are the figures of the magnetic order that is given, and can change much with that order. The plasma energy and colour can be far off if the moments are false. Its magnetic order, with its orbitals, has less symmetry than the structure, and so adds to any difference between polarisations. Domains, or warmth, would average that part out.", "The lowest plasmon is taken as the first energy at which ε₁ rises through zero with an ε₂ under 2, or under 5 if that zero is sharp. The strongest peak of energy loss can lie far higher. Over 8 eV ε₁ often grazes zero, so the plasmon can be many eV wide, and another zero could have counted. Its energy hasn't been tested against measurement.", "The remaining notes are on the crystal's structure and ground state.", "r²SCAN puts the magnetic metals Cr, Fe and Co too low in energy beside many of their compounds, so one that has been made can seem unstable, most of all where that element is among its competing phases.", "r²SCAN can give a metal moments that are too large, or that the real one lacks, and can choose the wrong order."], "caution": "The crystal's structure or ground state is in some doubt; see the notes after the results.", "structure": {"cell": {"a": 6.023}, "sites": [["Nb", "4a", 0, 0, 0], ["Mn", "4c", 0.25, 0.25, 0.25], ["Fe", "4d", 0.75, 0.75, 0.75], ["Ge", "4b", 0.5, 0.5, 0.5]], "relaxed_in": "r²SCAN", "starting_structure": "a calculated one from the Open Quantum Materials Database"}, "values": {"unscreened_plasma_energy_of_free_electrons_eV": 2.64, "polarisation_of_plasmon_and_onset": "in the direction in which the crystal conducts best", "lowest_plasmon_eV": 20.29, "interband_onset_eV": null, "reflectance_percent": {"450 nm": 51, "550 nm": 47, "633 nm": 51, "650 nm": 52}, "permittivity_at_633_nm": {"ε1": 4.8, "ε2": 20}, "dip_in_reflectance": {"wavelength_nm": 500, "reflectance_percent": 46}, "interband_ε2": {"0.5 eV": 66, "0.75 eV": 48, "1 eV": 35, "1.25 eV": 30, "1.5 eV": 28, "2 eV": 19, "3 eV": 27, "5 eV": 12}, "colour_CIELAB": {"L*": 75, "a*": 4, "b*": -3, "C*": 5}, "sunlight_absorbed_by_an_opaque_piece_percent": 45, "daylight_through_a_10_nm_film_percent": 24, "width_of_hyperbolic_range_eV": null, "absorption_of_a_small_sphere_in_water_um2_per_um3": {"400 to 700 nm": 9.4, "700 to 1350 nm": 4.3}, "mean_interband_ε2_from_800_to_2500_nm": 39}, "ground_state": {"method": "r²SCAN", "program": "dft", "energy_above_hull_meV_per_atom": 267, "magnetic_order": "antiferromagnetic"}, "notes_on_the_results": {"notes": ["The free electrons' plasma energy is 2.64 eV (3.0 along a, 3.0 along b and 1.6 along c). The plasmon is given for light polarised in the direction in which the crystal conducts best. That polarisation's ε₁ first rises through zero at 1.02 eV, but with an ε₂ of 37 that is too damped to count as a plasmon. The lowest zero that is sharp, or has little loss, is the plasmon at 20.29 eV.", "Up to 8 eV, the mean ε₂ of the transitions between bands has a local peak of 27 at 3.0 eV. For light polarised in the direction in which the crystal conducts best, the ε₂ of the transitions between bands is already over 1 at 0.3 eV, the lowest energy that is looked at, so no onset is given. A clear window, in which it stays under 1 just above the plasmon, is looked for only where the plasmon lies under 5 eV.", "At 633 nm, depending on the polarisation, the reflectance runs from 48 to 53%, a contrast of 5 points.", "The absorption of a small sphere of it in water has no strong, clear peak between 0.5 and 5 eV, but rises to 42 μm² per μm³ by 5 eV. The sphere's plasmon needs ε₁ near −3.5 and a small ε₂.", "From 0.3 eV, the lowest energy that is looked at, to 1.01 eV, ε₁ is negative for one polarisation and positive for another, and that is the widest of several such stretches. But to count as hyperbolic it has to be larger in size than ε₂ in both, and no such range is 0.05 eV wide. Within that stretch it comes nearest at 0.48 eV, where ε is −20 + 91i along a and 26 + 43i along c.", "The order of its spins splits polarisations that the structure makes alike, so its contrast between polarisations and any hyperbolic range may owe something to that order, and aren't given as values.", "The remaining notes are on the crystal's structure and ground state.", "In its magnetic order, a distortion strains the crystal by up to 1.4%, which is averaged out in the structure that is given."]}, "run_times": {"this_property": ["r²SCAN single point with independent-particle optics (8 atoms, 2,048 k-points, 65 empty bands, k·p interpolation between the k-points, spin-polarised): 20 min on 16 vCPUs (AMD EPYC)."]}}